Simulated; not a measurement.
{"formula": "HfTi4In3", "space_group": "P4/mmm", "property": "magnetic ordering temperature, exchange couplings and magnons", "method": {"name": "r²SCAN linear response, with a classical Monte Carlo", "program": "The DFT code and UppASD 6.0.2"}, "notes": ["The spins are turned slightly, with all the electrons free to relax, and the energy is mapped on E = −Σ J e·e over pairs of unit vectors, so a positive J favours parallel spins.", "The response is on a k-mesh of 432 points, with 172 empty bands and a smearing of 0.1 eV.", "The model leaves out anisotropy, which can hold a collinear order against a small gain.", "The Curie–Weiss temperature is much rougher than an ordering temperature, and can have the wrong sign where couplings compete.", "A coupling's neighbours are the number of such pairs that an atom of its first site has, on average.", "The values leave out spin–orbit coupling.", "The remaining notes are on the crystal's structure and ground state.", "r²SCAN can give a metal moments that are too large, or that the real one lacks, and can choose the wrong order."], "caution": "Some of these results are doubtful; see the notes after them.", "structure": {"cell": {"a": 4.205, "c": 8.778}, "sites": [["Hf", "1a", 0, 0, 0], ["Ti", "4i", 0, 0.5, 0.2493], ["In", "1b", 0, 0, 0.5], ["In", "1c", 0.5, 0.5, 0], ["In", "1d", 0.5, 0.5, 0.5]], "relaxed_in": "r²SCAN", "starting_structure": "a calculated one from the Alexandria database"}, "values": {"neel_temperature_K": null, "mean_field_temperature_K": null, "curie_weiss_temperature_K": -114, "model_keeps_the_order": false, "magnon_bandwidth_meV": null, "mean_spins_with_what_they_induce_μB": {"Ti": 0.84}, "chief_couplings": [{"pair": "Ti–Ti", "distance_Å": 2.97, "neighbours": 4, "spins": "half opposed", "J_meV": 3.5}, {"pair": "Ti–Ti", "distance_Å": 4.2, "neighbours": 2, "spins": "opposed", "J_meV": -5.3}, {"pair": "Ti–Ti", "distance_Å": 4.2, "neighbours": 2, "spins": "opposed", "J_meV": -1.8}, {"pair": "Ti–Ti", "distance_Å": 4.38, "neighbours": 1, "spins": "opposed", "J_meV": -15.5}, {"pair": "Ti–Ti", "distance_Å": 4.4, "neighbours": 1, "spins": "parallel", "J_meV": -6.8}, {"pair": "Ti–Ti", "distance_Å": 5.29, "neighbours": 2, "spins": "opposed", "J_meV": 8.3}, {"pair": "Ti–Ti", "distance_Å": 5.29, "neighbours": 2, "spins": "parallel", "J_meV": -6.3}, {"pair": "Ti–Ti", "distance_Å": 6.07, "neighbours": 2, "spins": "parallel", "J_meV": 13.3}, {"pair": "Ti–Ti", "distance_Å": 6.07, "neighbours": 2, "spins": "parallel", "J_meV": -4.8}, {"pair": "Ti–Ti", "distance_Å": 6.09, "neighbours": 4, "spins": "opposed", "J_meV": -3.6}]}, "ground_state": {"method": "r²SCAN", "program": "dft", "energy_above_hull_meV_per_atom": 25, "magnetic_order": "antiferromagnetic"}, "notes_on_the_results": {"notes": ["With all its spins parallel, the crystal lies 5.6 meV per spin above this order in r²SCAN, which is far less than in the model. So its spins don't follow the model, and none of these values can be relied on.", "In this calculation it is a metal.", "All of one atom's couplings add up to: Ti +25.8 meV. In such a sum each counts as positive where it favours this order. The model fades them out between 7 and 14 Å, and each sum is of the faded ones, though the chief couplings are given whole. Couplings that aren't listed change these sums markedly. Pairs that the crystal's symmetry relates have different couplings in this order, which no Heisenberg model on a rigid lattice would give. The couplings are therefore averaged, and then add up to: Ti +50.7 meV. In the model, parallel spins lie 40 meV per spin above this order, with the structure held.", "Cooled in UppASD, the model ends in a spiral or canted state, 0.44 meV per spin below this order. That gain is 1.7% of the cooled state's energy. In that state the Ti–Ti pairs at 4.38 Å that are opposed in this order have a mean cosine of +1.00, and the Ti–Ti pairs at 6.07 Å that are parallel in this order have a mean cosine of 0.00. That is for the averaged couplings. With those that were calculated, a small turn lowers this order's energy markedly, so a canted state or another order may lie lower.", "In a classical Monte Carlo (UppASD) the cooled state orders at 98 K, against 199 K in mean field. Since that state isn't the collinear order that was calculated, neither of its temperatures is given as a value. Couplings from small turns may not hold so far from the calculated order, so they suggest only that turning some spins would lower it. Moments this small change their size as they turn, which the model leaves out, so the temperatures may be wrong by a factor of two or more."]}, "run_times": {"this_property": ["r²SCAN single point (16 atoms, 64 k-points, spin-polarised, light settings): 28 s on 4 vCPUs (AMD EPYC).", "r²SCAN single point with exchange couplings (16 atoms, 432 k-points, spin-polarised): 2.2 h on 16 vCPUs (AMD EPYC).", "UppASD, classical Heisenberg Monte Carlo temperature scan with the model's ground state (8 spins and 1,224 couplings per cell, supercells of some thousands of spins): 69 s on 16 vCPUs (Intel Xeon).", "Together these used 36 vCPU-hours."]}}